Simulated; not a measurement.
{"formula": "Ag2Nb(S2)(P2S6)", "space_group": "Pnma", "property": "a calculation that gave no result", "of": "the band gap as a Kohn–Sham gap plus an explicit derivative discontinuity", "method": {"name": "the GLLB-SC potential, starting from the crystal as relaxed in r²SCAN", "program": "GPAW 26.7.0", "in_general": "Kuisma and colleagues' potential (2010) models exact exchange, and jumps when an electron is added. It runs self-consistently on the ground state's structure, in any antiferromagnetic order, without spin–orbit coupling. Against measured gaps (Tran and Blaha's list, 2017), at measured cells, ours err by 0.35 eV without bias for 29 common s–p semiconductors. They average 0.8 eV too high for 19 wide-gap insulators, and 0.9 too low for four copper(I) compounds. GPAW gives the levels and the discontinuity, and our own scripts find the band edges. Any check in JDFTx uses pseudopotentials from an atomic solver of our own, since it can't read GPAW's files."}, "notes": ["Its times may leave out other runs that it had begun."], "structure": {"cell": {"a": 12.395, "b": 26.633, "c": 6.813}, "sites": [["Ag", "8d", 0.0819, 0.0552, -0.0039], ["Ag", "8d", 0.1559, 0.0395, 0.5436], ["Nb", "8d", 0.1385, 0.696, 0.9753], ["P", "8d", 0.1128, 0.6064, 0.3172], ["P", "8d", 0.1646, 0.6073, 0.6352], ["S", "4c", 0.0268, 0.25, 0.049], ["S", "4c", 0.1963, 0.25, 0.5051], ["S", "4c", 0.2911, 0.25, 0.7453], ["S", "4c", 0.4335, 0.25, 0.2084], ["S", "8d", 0.0136, 0.6644, 0.2591], ["S", "8d", 0.0284, 0.6215, 0.7892], ["S", "8d", 0.0373, 0.538, 0.2902], ["S", "8d", 0.2469, 0.541, 0.6813], ["S", "8d", 0.2373, 0.166, 0.1872], ["S", "8d", 0.2475, 0.6206, 0.1576]], "relaxed_in": "r²SCAN", "starting_structure": "a measured one from the Crystallography Open Database"}, "notes_on_the_results": {"notes": ["It was stopped before it finished."]}, "run_times": {"this_calculation": ["GPAW, GLLB-SC ground state and band-edge search, unfinished (104 atoms, 6 k-points): 20 h on 32 vCPUs (AMD EPYC)."]}}